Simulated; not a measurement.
{"formula": "BaSrAu10", "space_group": "Pmmm", "property": "optical response and colour of a metal", "method": {"name": "r²SCAN", "program": "dft", "known_error": "In our tests on 21 metals, its reflectance near 633 nm missed the measured one by 4 percentage points in the median, but by 19 to 28 in copper, TiN and AuAl₂, and in an earlier test by 38 in VN."}, "notes": ["The spectrum is that of independent particles, without local fields or spin–orbit coupling. The free electrons' damping isn't calculated, but taken as 0.1 eV. The transitions between bands are smeared by 0.1 eV, and their lifetimes, which would smooth peaks and dips, are left out.", "A reflectance is a flat surface's at normal incidence, and the colour is that of its mirror reflection in daylight. They and ε are means over polarisations. The film is free-standing and has that mean ε, and the sunlight is AM1.5G. The sphere is far smaller than the wavelength, and a value for a range is a mean over photon energy.", "r²SCAN puts the filled d bands of Au too high, so any transitions from them begin too low, in a true metal by some tenths of an eV.", "The lowest plasmon is taken as the first energy at which ε₁ rises through zero with an ε₂ under 2, or under 5 if that zero is sharp. The strongest peak of energy loss can lie far higher. Over 8 eV ε₁ often grazes zero, so the plasmon can be many eV wide, and another zero could have counted. Its energy hasn't been tested against measurement."], "values": {"unscreened_plasma_energy_of_free_electrons_eV": 5.46, "least_unscreened_plasma_energy_over_polarisations_eV": 4.34, "polarisation_of_plasmon_and_onset": "along a", "lowest_plasmon_eV": 21.47, "interband_onset_eV": null, "reflectance_percent": {"450 nm": 46, "550 nm": 58, "633 nm": 61, "650 nm": 61}, "permittivity_at_633_nm": {"ε1": -4.1, "ε2": 10}, "interband_ε2": {"0.5 eV": 51, "0.75 eV": 20, "1 eV": 13, "1.25 eV": 10, "1.5 eV": 8.7, "2 eV": 10, "3 eV": 7.0, "5 eV": 5.2}, "plasmonic_quality_−ε1/ε2_at_633_nm": 0.41, "colour_CIELAB": {"L*": 80, "a*": 5, "b*": 12, "C*": 13}, "sunlight_absorbed_by_an_opaque_piece_percent": 34, "daylight_through_a_10_nm_film_percent": 43, "width_of_hyperbolic_range_eV": 0.0, "absorption_of_a_small_sphere_in_water_um2_per_um3": {"400 to 700 nm": 28, "700 to 1350 nm": 6.7}, "mean_interband_ε2_from_800_to_2500_nm": 17}, "structure": {"cell": {"a": 4.582, "b": 5.742, "c": 9.927}, "sites": [["Ba", "1a", 0, 0, 0], ["Sr", "1g", 0, 0.5, 0.5], ["Au", "1d", 0.5, 0, 0.5], ["Au", "1f", 0.5, 0.5, 0], ["Au", "2q", 0, 0, 0.3381], ["Au", "2r", 0, 0.5, 0.1725], ["Au", "4v", 0.5, 0.2511, 0.2528]], "relaxed_in": "r²SCAN", "starting_structure": "a calculated one from the Alexandria database"}, "ground_state": {"method": "r²SCAN", "program": "dft", "energy_above_hull_meV_per_atom": 0, "magnetic_order": "none"}, "notes_on_the_results": {"notes": ["The free electrons' plasma energy is 5.46 eV (7.1 along a, 4.3 along b and 4.5 along c). The plasmon is given for light polarised along a, where the crystal conducts best. That polarisation's ε₁ first rises through zero at 4.97 eV, but with an ε₂ of 4.2 that is too damped to count as a plasmon. With such a loss a zero counts only if its width is under a fifth of its energy, and this one's width is more than that energy. The lowest zero that is sharp, or has little loss, is the plasmon at 21.47 eV.", "For light polarised along a, the ε₂ of the transitions between bands is already over 1 at 0.3 eV, the lowest energy that is looked at, so no onset is given. A clear window, in which it stays under 1 just above the plasmon, is looked for only where the plasmon lies under 5 eV.", "At 633 nm, by axis, ε is −13 + 2.9i along a, −0.31 + 13i along b and 0.60 + 14i along c. Depending on the polarisation, it reflects 89% along a, 48% along b and 46% along c, a contrast of 42 points by the unrounded values.", "Between 0.5 and 5 eV, a small sphere of it in water absorbs with its most prominent peak at 2.32 eV, where its cross-section for each volume is 39 μm² per μm³ and ε is −4.2 + 3.9i for the polarisation that absorbs most. By 5 eV that cross-section has risen further, to 67. The sphere's plasmon needs ε₁ near −3.5 and a small ε₂.", "From 3.47 eV to 4.96 eV, ε₁ is negative for one polarisation and positive for another, and that is the widest of several such stretches. But to count as hyperbolic it has to be larger in size than ε₂ in both, and no such range is 0.05 eV wide. Within that stretch it comes nearest at 4.52 eV, where ε is −0.72 + 4.1i along a, 0.47 + 6.0i along b and 0.54 + 5.9i along c."]}, "run_times": {"this_property": ["r²SCAN single point with independent-particle optics (12 atoms, 252 k-points, 126-point k-mesh for the optics, 191 bands, k·p interpolation between the k-points): 3.4 min on 4 vCPUs (AMD EPYC)."]}}